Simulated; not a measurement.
{"formula": "ZrNiSn", "space_group": "F-43m", "property": "relaxed structure and ground state", "method": {"name": "vdW-DF2", "program": "VASP 6.6.1", "in_general": "The crystal is relaxed with density functional theory in VASP, a plane-wave PAW code, using vdW-DF2, a nonlocal van der Waals functional, with spin. DFT starts from a learned potential's guess (PET-MAD or PET-OMat) where that lies near the starting structure, and from the starting structure too where the guess goes far. A few collinear magnetic orders are tried wherever a moment survives, and the relaxation keeps the starting symmetry unless such an order lowers it. All this is at 0 K, for perfectly ordered crystals, without zero-point energy, spin–orbit coupling or a Hubbard U. VASP gives the energies, forces and stresses, and our own optimiser moves the atoms and the cell, with the stress corrected for the finite cutoff."}, "values": {"volume_Å3_per_atom": 20.75, "density_g_per_cm3": 7.16, "formation_energy_eV_per_atom": -0.566, "band_gap_eV": 0.47, "least_direct_gap_eV": 0.89, "magnetic_order": "none"}, "structure": {"cell": {"a": 6.292}, "sites": [["Zr", "4a", 0, 0, 0], ["Ni", "4c", 0.25, 0.25, 0.25], ["Sn", "4b", 0.5, 0.5, 0.5]], "relaxed_in": "vdW-DF2", "starting_structure": "a calculated one from the Materials Project", "before_relaxation": {"space_group": "F-43m", "cell": {"a": 6.115}, "sites": [["Zr", "4a", 0, 0, 0], ["Ni", "4c", 0.25, 0.25, 0.25], ["Sn", "4b", 0.5, 0.5, 0.5]]}}, "notes_on_the_results": {"notes": ["Relaxed ZrNiSn: space group F-43m, 3 atoms in the primitive cell, 20.75 Å³ per atom, 7.16 g/cm³", "Neighbours: Zr has 4 Ni at 2.72 Å and 6 Sn at 3.15 Å. Ni has 4 Sn at 2.72 Å and 4 Zr at 2.72 Å. Sn has 4 Ni at 2.72 Å and 6 Zr at 3.15 Å.", "Formation energy: −0.566 eV per atom, from hcp Zr (space group P6_3/mmc), ferromagnetic fcc Ni (space group Fm-3m) and grey Sn (space group Fd-3m).", "Magnetism: no moments survive from a start with parallel spins.", "Band gap (vdW-DF2): 0.47 eV, indirect, from Γ to X. The least direct gap is 0.89 eV, at X."]}, "run_times": {"this_calculation": ["VASP, vdW-DF2 single point, 3 runs (3 atoms): from 24 s (7×7×7 k-mesh) to 36 s (8×8×8 k-mesh) on 16 vCPUs, summing to 85 s.", "The learned potential PET-OMat, finite-difference Hessian to precondition DFT's relaxation (3 atoms): 7 s on 4 vCPUs (Intel Xeon).", "VASP, vdW-DF2 relaxation (3 atoms, 6×6×6 k-mesh, 4 steps): 54 s on 16 vCPUs (AMD EPYC).", "VASP, vdW-DF2 single point with band energies (3 atoms, 7×7×7 k-mesh, bands at 78 k-points): 27 s on 16 vCPUs (AMD EPYC).", "Together these used 45 vCPU-minutes."]}}